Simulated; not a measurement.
{"formula": "HgCdSeS", "space_group": "R3m", "property": "point defect", "of": {"defect": "S vacancy"}, "method": {"name": "DD-RSH-CAM supercell at one k-point, with the atoms held where r²SCAN+rVV10 left them after a search in PBEsol, and corrected for its size", "program": "VASP 6.6.1, with our DFT code for the band gap and the permittivities, and pydefect 0.10.1 for the correction", "known_error": "Seven anion vacancies' levels were 0.2 eV from measured ones on average."}, "notes": ["Those differ slightly, which adds to the error of any difference between the runs, and can by itself fail a check.", "Charges from +2 to 0 were calculated, in a supercell of 48 atoms whose images lie 11.2 Å apart. There, at one mean-value k-point, away from Γ, VASP relaxed eight defect structures with PBEsol, and then, with r²SCAN+rVV10, the best at each charge that the defect held. A relaxation stops, often at its first step in the second functional, once it is predicted to gain under 4 meV more in the first or 8 meV in the second, and that gain is counted. One that runs out of steps may have up to 50 meV left. The size correction (after Kumagai and Oba) uses a static permittivity of 13.1 to 15.6 by axis, from our DFT code's perturbation theory with r²SCAN. That functional gives this crystal a direct gap of only 0.21 eV, so the permittivity is a rough one, from a coarse k-mesh that avoids the points of high symmetry.", "Only the nearest neighbours are listed, so longer bonds may be left out.", "The remaining notes are on the crystal's structure and ground state.", "The ground state's two gaps alone don't show whether spin–orbit coupling has inverted the bands."], "caution": "Some of these results are doubtful; see the notes after them.", "structure": {"cell": {"a": 4.239, "c": 20.782}, "sites": [["Hg", "3a", 0, 0, 0], ["Cd", "3a", 0, 0, 0.4917], ["Se", "3a", 0, 0, 0.6192], ["S", "3a", 0, 0, 0.1227]], "relaxed_in": "r²SCAN+rVV10", "starting_structure": "a calculated one from the Alexandria database"}, "values": {"host_band_gap_eV": 0.91, "stable_charges": [2, 0], "further_charges_may_be_stable": true, "transition_levels": [{"charges": "+2/0", "above_valence_band_eV": 0.76, "below_conduction_band_eV": 0.16}]}, "ground_state": {"method": "r²SCAN+rVV10", "program": "our DFT code", "energy_above_hull_meV_per_atom": 37, "magnetic_order": "none"}, "notes_on_the_results": {"notes": ["VASP then ran DD-RSH-CAM on two of the defect's structures and on the perfect cell, with the atoms held. Those are the states that were stable in r²SCAN or might become so, and the hybrid hasn't tested any other charge. The valence-band top is the perfect cell's highest level, moved by r²SCAN's step from its k-point to the true top, and the gap of 0.9 eV is DD-RSH-CAM's by our DFT code. These values leave out spin–orbit coupling, which narrows the ground state's gap by 0.08 eV. DD-RSH-CAM's share of exact exchange falls from 100% at short range to 11% at long range, which is the inverse of the crystal's electronic permittivity, and is half way between at 0.4 Å.", "As the Fermi level rises through the gap, the defect's charge goes from +2 to 0. (+2/0) lies 0.76 eV above the valence-band top and 0.16 eV below the conduction-band bottom. It takes more than one electron at once (negative U), and there the charge +1 lies 0.14 eV higher by a hydrogen-like estimate. No negative state was found to be stable in the gap.", "Counting from the valence-band top, the study from r²SCAN+rVV10's energies, in HSE06's gap of 0.7 eV, has (+2/0) at 0.29 eV. That puts (+2/0) 0.40 eV below HSE06's conduction-band bottom.", "At a charge of +2, its nearest Hg (at first 2.55 Å away) moves about 0.75 Å outwards, and its 3 nearest Cd (at first 2.56 Å away) move about 0.7 Å outwards. At a charge of 0, one Hg atom nearby moves 1.6 Å towards the site, and then has 3 Cd at 2.95 to 3.25 Å and 3 Se at 3.13 to 3.20 Å.", "No run was made at a negative charge, since the search stops where PBEsol shows no level of the defect's own for more electrons, so such a state isn't ruled out.", "The study in r²SCAN has these doubts, which the hybrid hasn't tested. With the Fermi level at the valence-band top, Se on S's site and a distant vacancy of Se together cost 0.6 eV less, so there this vacancy may turn into such a pair.", "The remaining notes are on the crystal's structure and ground state.", "In r²SCAN+rVV10, a gap as narrow as this crystal's is often half the real one, or less."]}, "run_times": {"this_property": ["Our DFT code, r²SCAN DFPT permittivity and Born charges with their ground state (4 atoms, 392 k-points, 1,568-point k-mesh for the density and further k-points of its own for the field's response): 65 s on 16 vCPUs (AMD EPYC).", "Our DFT code, RPA@r²SCAN dielectric matrix at one q-point with its ground state (4 atoms, 4 k-points, 968 empty bands, 150 eV screening cutoff): 7 s on 16 vCPUs (AMD EPYC).", "Our DFT code, DD-RSH-CAM single point (4 atoms, 196 k-points): 60 s on 16 vCPUs (AMD EPYC).", "Our DFT code, DD-RSH-CAM's screened stand-in single point with band energies, 2 runs (4 atoms, 196 k-points): 56 s (bands at 1 k-point) and 91 s (bands at 3 k-points) on 16 vCPUs.", "Our DFT code, r²SCAN single point, 2 runs (4 atoms): 6 s (108 k-points) and 12 s (392 k-points) on 4 vCPUs (AMD EPYC).", "Our DFT code, r²SCAN single point with band energies, 4 runs (4 atoms, 242 k-points): from 7 s (bands at 12 k-points) to 20 s (bands at 150 k-points) on 4 vCPUs (AMD EPYC), summing to 45 s.", "Our DFT code, HSE06 single point with band energies, 2 runs (4 atoms, 196 k-points): 29 s (bands at 1 k-point) and 58 s (bands at 3 k-points) on 16 vCPUs (AMD EPYC).", "Our DFT code, r²SCAN single point with band energies (4 atoms, 196 k-points, bands at 4 k-points): 8 s on 4 vCPUs (Intel Xeon Platinum 8488C).", "Our DFT code, r²SCAN DFPT permittivity and Born charges with their ground state (4 atoms, 108 k-points): 4.6 min on 4 vCPUs (Intel Xeon Platinum 8259CL).", "Our DFT code, r²SCAN DFPT Γ-point phonons with their ground state (4 atoms, 108 k-points): 3.9 min on 4 vCPUs (Intel Xeon 6975P-C).", "pydefect, finite-size charge corrections, 7 runs: 2 to 3 s each on 4 vCPUs, summing to 17 s.", "Its runs, timed or not, include those on the perfect crystal, and the semilocal search for the defect's structures."]}}